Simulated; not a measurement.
{"formula": "Yb4Ni13C4", "space_group": "Cmmm", "property": "electric field gradients and quadrupole couplings", "method": {"name": "r²SCAN", "program": "dft", "known_error": "In our tests on 74 crystals, none a known magnet or with a U, 83 quadrupole couplings lay typically 10% from the measured ones, but small ones can be far off, and in four salts with nearly degenerate d orbitals Fe's Mössbauer splittings were mostly 1.6 to 3 times too large."}, "notes": ["Spin–orbit coupling is left out, which can move the gradients at and beside Yb. In our tests it moved some heavy elements' by next to nothing, and Bi's in Bi₂Se₃ by over half.", "The gradients are those of the magnetic state, whose order, uneven filling of the orbitals or slight distortion can give a site a gradient or an asymmetry that the structure's symmetry forbids. An NQR line leaves out the hyperfine field of that order, which would split it.", "The remaining notes are on the crystal's structure and ground state.", "r²SCAN binds trivalent Yb too weakly, by about 0.6 eV for each Yb atom beyond its usual error, and divalent YbCl₂ by 0.4, in our tests against measurement. It also puts Yb's filled 4f levels too high, which narrows the gap of a compound of divalent Yb or closes it.", "r²SCAN can give a metal moments that are too large, or that the real one lacks, and can choose the wrong order."], "caution": "Some of these results are doubtful; see the notes after them.", "structure": {"cell": {"a": 11.637, "b": 11.819, "c": 3.833}, "sites": [["Yb", "4g", 0.1487, 0, 0], ["Yb", "4i", 0, 0.3094, 0], ["Ni", "2c", 0.5, 0, 0.5], ["Ni", "4e", 0.25, 0.25, 0], ["Ni", "4g", 0.3775, 0, 0], ["Ni", "8q", 0.1074, 0.1778, 0.5], ["Ni", "8q", 0.1813, 0.3922, 0.5], ["C", "4f", 0.25, 0.25, 0.5], ["C", "4j", 0, 0.0572, 0.5]], "relaxed_in": "r²SCAN", "starting_structure": "a calculated one from the Materials Project"}, "values": {"sites": null}, "ground_state": {"method": "r²SCAN", "program": "dft", "energy_above_hull_meV_per_atom": 8, "magnetic_order": "antiferromagnetic", "kind_of_order_is_decided_in_this_method": false}, "notes_on_the_results": {"notes": ["The gradients are for atoms at rest. Vzz is the tensor's principal value of largest size, in 10²¹ V/m², and η its asymmetry. C_Q is the size of eQVzz/h, for ⁶¹Ni, which has spin 3/2 and Q = +162 mb (Stone, IAEA, INDC(NDS)-0833, 2021). A site's number counts its element's sites in the structure's order. None is given as a value, since a gradient at Ni didn't settle.", "At Ni1, Vzz = −1.90 along a and η = 0.55, so ⁶¹Ni has C_Q = 7.46 MHz and its NQR line at 3.91 MHz. A coarser mesh of k-points changes it by 10%.", "At Ni2, Vzz = −1.55 at 90° to its shortest bond (to C) and η = 0.41, so ⁶¹Ni has C_Q = 6.07 MHz and its NQR line at 3.12 MHz. A coarser mesh of k-points changes it by 8%.", "At Ni3, Vzz = −2.53 along c and η = 0.19, so ⁶¹Ni has C_Q = 9.89 MHz and its NQR line at 4.98 MHz. A coarser mesh of k-points changes it by 16%.", "At Ni4, Vzz = +2.92 at 82° to its shortest bond (to C) and η = 0.70, so ⁶¹Ni has C_Q = 11.4 MHz and its NQR line at 6.17 MHz. A coarser mesh of k-points changes it by 12%.", "The gradient at Ni5 didn't settle, since its Vzz of about −0.84 changes by 0.35 on a coarser mesh of k-points.", "By Löwdin's projections, Ni1's d orbitals hold 8.83 electrons, and dxy + dx²−y² − (dxz + dyz)/2 − dz² is +0.15, with z along the axis of Vzz; Ni3's d orbitals hold 8.86 electrons, and dxy + dx²−y² − (dxz + dyz)/2 − dz² is +0.18, with z along the axis of Vzz; Ni4's d orbitals hold 8.81 electrons, and dxy + dx²−y² − (dxz + dyz)/2 − dz² is −0.10, with z along the axis of Vzz. These counts move charge from anions to cations, so they compare only between sites with like neighbours, and to about 0.03 electron. A positive imbalance makes Vzz more positive, but uneven p orbitals, which aren't counted, often outweigh it.", "Vzz at other sites: Yb1 −1.93, Yb2 +3.63, C1 −0.18, C2 −2.54. Vzz at Yb is unsure, since the f shell may be partly filled, and this calculation can't be relied on for which of its orbitals are filled. Vzz at C1 is unsure, since it changes much with the k-points.", "At another element's site that isn't called unsure, a coarser mesh of k-points may change the gradient by up to a quarter, or by 0.04 × 10²¹ V/m² where it is small.", "The remaining notes are on the crystal's structure and ground state.", "One compound that might be among its lowest competing phases, Yb₁₁Ni₆₀C₆ (from the Materials Project, space group Im-3m, with 77 atoms in its primitive cell), went uncalculated, so the energy above the hull may be too low.", "The magnetic order is undecided, since the lowest states are too close to rank with confidence."]}, "run_times": {"this_property": ["r²SCAN single point with electric field gradients, 2 runs (42 atoms, spin-polarised): 35 min (108 k-points) and 44 min (224 k-points) on 32 vCPUs (Intel Xeon).", "r²SCAN single point with electric field gradients, with its SCF unconverged (42 atoms, 108 k-points, spin-polarised): 7.1 min on 16 vCPUs (AMD EPYC).", "r²SCAN single point (42 atoms, 162 k-points, spin-polarised): 29 min on 32 vCPUs (Intel Xeon).", "Together these used 59 vCPU-hours."]}}